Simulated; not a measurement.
{"formula": "Li2TlNp3Se6", "space_group": "C2/m", "property": "Bader charges", "method": {"name": "r²SCAN+rVV10, with Bader's analysis of the density", "program": "our DFT code", "known_error": "In our tests on over 100 crystals, our DFT code's and VASP's mean charges of an element differed by 0.01 e in the median, and by about 0.3 e at most, in perchlorates, where our DFT code's match a calculation with all the electrons."}, "notes": ["Sites are numbered by element in the order of the structure's list, and are given only where an element's atoms differ by 0.05 e or more.", "A Bader charge is not an oxidation state: in a salt it's usually smaller, and in an alloy it also counts how the atoms share the space.", "Our own script averages the atoms' charges, and gives any maximum of the density on a bond between two like atoms of a non-metal or metalloid to those atoms.", "The values leave out spin–orbit coupling.", "The remaining notes are on the crystal's structure and ground state.", "A partly filled 5f shell has several states in r²SCAN, and a calculation can end in one that is up to 0.1 eV per atom above the lowest, with another gap and another ranking of the magnetic orders.", "The ground state's moments on neptunium are the spins alone, without the orbital moments that spin–orbit coupling brings. The real moments on neptunium, and their order, may be quite different, or they may vanish.", "r²SCAN puts the filled 5f levels of neptunium too high and the empty ones too low, so the real gap may be much wider than r²SCAN's.", "The ground state's band edges weren't searched for again with spin–orbit coupling, so its gap with that may be too wide. The ground state's two gaps alone don't show whether spin–orbit coupling has inverted the bands.", "With spin–orbit coupling a gap in r²SCAN+rVV10 is usually too narrow, unless the bands are inverted, so it needn't be nearer the real one than the gap without.", "r²SCAN+rVV10 can choose the wrong magnetic order, or give one to a crystal that really has none."], "structure": {"cell": {"a": 18.665, "b": 4.225, "c": 8.453, "beta": 103.38}, "sites": [["Li", "4i", 0.3192, 0, 0.6478], ["Tl", "2a", 0, 0, 0], ["Np", "2c", 0, 0, 0.5], ["Np", "4i", 0.3326, 0, 0.1695], ["Se", "4i", 0.166, 0, 0.5805], ["Se", "4i", 0.1734, 0, 0.0815], ["Se", "4i", 0.4936, 0, 0.2679]], "relaxed_in": "r²SCAN+rVV10", "starting_structure": "a calculated one from the Alexandria database"}, "values": {"mean_charges_e": {"Li": 0.92, "Tl": 0.5, "Np": 1.77, "Se": -1.27}, "charges_of_unlike_sites_e": {"Se1": -1.4, "Se2": -1.27, "Se3": -1.16}, "mean_basin_volumes_Å3": {"Li": 4.7, "Tl": 27.9, "Np": 22.1, "Se": 36.8}}, "ground_state": {"method": "r²SCAN+rVV10", "program": "our DFT code", "energy_above_hull_meV_per_atom": null, "magnetic_order": "antiferromagnetic", "kind_of_order_is_decided_in_this_method": false}, "notes_on_the_results": {"notes": ["The remaining notes are on the crystal's structure and ground state.", "A run with spin–orbit coupling can settle in several states, so it was started both afresh and from the saved density of a run without the coupling. The start from the density gives the values with the coupling, since it ended 56 meV per Np atom below the fresh start, which had a gap of 0.24 eV. These starts can't rule out a still lower state. Each run that read the density was on our DFT code, and its time includes a repeat of the run that saved it."]}, "run_times": {"this_property": ["Our DFT code, r²SCAN+rVV10 single point with Bader charges (24 atoms, 81 k-points, spin-polarised): 17 min on 16 vCPUs (AMD EPYC)."]}}